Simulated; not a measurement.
{"formula": "Tb6RhBr10", "space_group": "P-1", "property": "effective masses", "method": {"name": "r²SCAN+rVV10 without spin–orbit coupling or phonons, as the bare bands' conductivity masses, averaged over each edge's carriers at 300 K", "program": "Our DFT code and BoltzTraP2 26.3.1", "known_error": "We have no test on magnets or on bands as narrow as its electrons', whose masses depend strongly on the functional, and whose real carriers often hop as small polarons."}, "notes": ["A carrier's mass is the harmonic mean over directions.", "The distance to the next band is the least at one k-point, among the states within 0.1 eV of the edge.", "A density-of-states mass is that of one band with both spins which would hold as many carriers.", "Real 4f levels, which are left out, can lie within the gap, and then take the place of a band edge.", "The moments are held in their order, which a real crystal may have lost at 300 K. Another order, even of nearly the same energy, can halve or double a heavy mass.", "Coordinates of k are in the reciprocal axes of the conventional cell.", "The remaining notes are on the crystal's structure and ground state.", "Tb is calculated as trivalent, with its 4f electrons held in the core, so their moment and levels are left out. Its PAW file is pslibrary's, regenerated with an added f projector that was set by agreement with VASP.", "r²SCAN+rVV10 can choose the wrong magnetic order, or give one to a crystal that really has none."], "caution": "Some of these results are doubtful; see the notes after them.", "values": {"electron_mass_mₑ": 6.0, "electron_masses_by_direction_mₑ": {"at 11° from [01−1]": 4.0, "at 18° from [1−1−1]": 6.3, "at 12° from [111]": 12}, "electron_density_of_states_mass_mₑ": 4.5, "effective_density_of_conduction_states_at_300_K_per_cm3": 2.4e+20, "conduction_bottom_at": "near k = (0.08, 0.14, 0.04)", "distance_to_the_next_conduction_band_of_its_spin_eV": 0.53, "distance_to_the_conduction_bottom_of_the_other_spin_eV": 0.6, "hole_mass_mₑ": 1.2, "hole_masses_by_direction_mₑ": {"at 4° from c": 0.53, "at 13° from [1−10]": 2.6, "at 26° from the normal to the bc plane": 4.6}, "hole_density_of_states_mass_mₑ": 1.5, "effective_density_of_valence_states_at_300_K_per_cm3": 4.7e+19, "valence_top_at": "near k = (0.5, −0.11, 0)", "distance_to_the_next_valence_band_of_its_spin_eV": 0.21, "distance_to_the_valence_top_of_the_other_spin_eV": 0.06}, "structure": {"cell": {"a": 7.252, "b": 8.997, "c": 9.107, "alpha": 108.92, "beta": 97.31, "gamma": 106.16}, "sites": [["Tb", "2i", 0.0263, 0.7013, 0.9079], ["Tb", "2i", 0.1248, 0.0439, 0.7459], ["Tb", "2i", 0.3749, 0.144, 0.1848], ["Rh", "1a", 0, 0, 0], ["Br", "2i", 0.0897, 0.3719, 0.821], ["Br", "2i", 0.1978, 0.7291, 0.639], ["Br", "2i", 0.2677, 0.0877, 0.4642], ["Br", "2i", 0.3676, 0.47, 0.2782], ["Br", "2i", 0.4483, 0.817, 0.0874]], "relaxed_in": "r²SCAN+rVV10", "starting_structure": "a calculated one from the Materials Project"}, "ground_state": {"method": "r²SCAN+rVV10", "program": "our DFT code", "energy_above_hull_meV_per_atom": 0, "magnetic_order_without_4f_moments": "ferromagnetic", "kind_of_order_is_decided_in_this_method": false}, "notes_on_the_results": {"notes": ["The gap of these bands, 0.10 eV, is well under HSE06's, 0.44, so their edges may be other states than the real ones, or have other shapes.", "The remaining notes are on the crystal's structure and ground state.", "The magnetic order is undecided, since no order with opposed spins was tried.", "In r²SCAN+rVV10, a gap as narrow as this crystal's is often half the real one, or less."]}, "run_times": {"this_property": ["Our DFT code, r²SCAN+rVV10 single point with band energies, 6 runs (17 atoms, 80 k-points, spin-polarised): from 35 s (bands at 2 k-points) to 1.7 min (bands at 320 k-points) on 16 vCPUs (AMD EPYC), summing to 7.2 min.", "BoltzTraP2, band interpolation and Boltzmann transport (17 atoms, 5 bands, 574 irreducible k-points): 5 s on 4 vCPUs (AMD EPYC).", "Together these used 1.9 vCPU-hours."]}}